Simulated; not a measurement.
{"formula": "La2Pd2Sb", "space_group": "P4/mbm", "property": "orbital make-up of the electronic states", "method": {"name": "r²SCAN, with Löwdin's projections of the states", "program": "our DFT code", "known_error": "In our tests on 61 crystals, our DFT code and VASP agreed within 0.05 eV on a centre and 1 point on a share nine times in ten, but another choice of orbitals often changes a share by 10 to 60% of itself, and typically moves a centre by 0.1 eV, or by 0.3 for an early metal's d and 0.7 for a metal's p."}, "notes": ["Our DFT code projects the states on free atoms' orbitals, made orthogonal by Löwdin's method, and our own script averages over energy, so counts and shares are approximate.", "A shell's centre is the mean energy of the middle 80% of its filled states, over all its element's atoms, and its marks are the means around their 10% and 90% points. Its count includes its share of the bonds, so a formally empty shell has one too.", "Energies are from the Fermi level, and states are counted down to −12 eV, or −17 for La 5d, Sb 5s and Sb 5p. A shell may have gaps between its marks, so its centre is a mean and needn't be a level. Weight in a distant band can pull a mark far out, and the centre too.", "Densities of states are of both spins, and are converged to about 5%, except beside narrow peaks and in dips. Those at the Fermi level are averaged over about 0.1 eV, so beside a steep edge they take in its tail.", "The rest of the states lies in shells that aren't named, such as most elements' outer s, or in no orbital, as between the atoms. Most metals' empty p shells aren't projected on, so their neighbours' counts and shares take in part of that weight.", "The d shell of La is wide enough to take in part of the neighbours' states, so its weight in the filled states and at the Fermi level can be too high.", "The f shell of La is empty in the free atom, so its count is mixed in from other states, and its weight in the filled states and at the Fermi level depends much on the projection.", "These states are calculated without spin–orbit coupling, which would split Sb 5p."], "values": {"filled_shells": {"La 5d": {"electrons_per_atom": 2.0, "centre_eV": -2.55, "lower_mark_eV": -5.3, "upper_mark_eV": -0.4}, "La 4f": {"electrons_per_atom": 0.2, "centre_eV": -2.02, "lower_mark_eV": -3.9, "upper_mark_eV": -0.3}, "Pd 4d": {"electrons_per_atom": 9.3, "centre_eV": -3.34, "lower_mark_eV": -4.2, "upper_mark_eV": -2.1}, "Sb 5s": {"electrons_per_atom": 1.6, "centre_eV": -9.48, "lower_mark_eV": -9.8, "upper_mark_eV": -6.0}, "Sb 5p": {"electrons_per_atom": 3.6, "centre_eV": -2.67, "lower_mark_eV": -4.4, "upper_mark_eV": -0.7}}, "states_at_the_fermi_level_per_eV_per_atom": 0.67, "mean_states_per_eV_per_atom_in_ranges_from_the_fermi_level": {"−1.5 to 0 eV": 0.52, "−0.3 to 0 eV": 0.5, "0 to 0.3 eV": 0.65, "0 to 1.5 eV": 0.65}, "shares_at_the_fermi_level_percent": {"La 5d": 54, "Pd 4d": 11, "Sb 5p": 10, "La 4f": 6, "Sb 5s": 1, "the rest": 18}, "states_at_the_fermi_level_per_eV_per_atom_of_its_element": {"La 5d": 0.9, "La 4f": 0.1, "Pd 4d": 0.18, "Sb 5s": 0.02, "Sb 5p": 0.35}}, "structure": {"cell": {"a": 7.718, "c": 4.154}, "sites": [["La", "4g", 0.1824, 0.6824, 0], ["Pd", "4h", 0.3752, 0.8752, 0.5], ["Sb", "2b", 0, 0, 0.5]], "relaxed_in": "r²SCAN", "starting_structure": "a calculated one from the Alexandria database"}, "ground_state": {"method": "r²SCAN", "program": "our DFT code", "energy_above_hull_meV_per_atom": 78, "magnetic_order": "none"}, "notes_on_the_results": {"notes": ["Within 1.5 eV of the Fermi level the density of states, per eV and atom and averaged over about 0.1 eV, is highest (0.95) at the upper end of that range. Within 1.5 eV of the Fermi level it is lowest (0.32) at +0.50 eV."]}, "run_times": {"this_property": ["Our DFT code, r²SCAN single point with density of states (10 atoms, 225 k-points, 1,296-point k-mesh for the density of states): 24 s on 16 vCPUs (AMD EPYC)."]}}